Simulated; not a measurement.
{"material": "amorphous La₈₈Al₁₂ oxide", "nominal_atomic_percent": {"Al": 4.8, "La": 35.2, "O": 60.0}, "how_its_cells_were_made": "The learned potential PET-MAD-S 1.6 cooled 6 melts of about 100 atoms (starting temperature 3600 to 3900 K) at 80 to 86 K/ps, with its pressure corrected to DFT's, to 45% of their starting temperature, and then to 300 K in a few ps. VASP, in r²SCAN+rVV10 without spin, then relaxed each glass's atoms and volume at 0 K. Springs kept the hot anions from pairing. So fast a quench leaves more disorder than a real glass has, and the composition may really crystallise or unmix.", "cell": "Number 2 of 6. One cell's values scatter about the glass's.", "atoms_in_the_cell": {"Al": 5, "La": 35, "O": 60}, "structure": {"method": "A learned potential's quench, last relaxed in r²SCAN+rVV10 by our DFT code.", "cubic_cell_side_angstrom": 11.745, "positions_angstrom": {"Al": [[3.86, 2.13, 2.47], [8.83, 0.75, 2.35], [7.53, 6.75, 0.81], [8.91, 4.11, 7.94], [6.59, 10.94, 6.87]], "La": [[10.26, 6.53, 2.33], [9.6, 1.11, 5.94], [3.71, 2.45, 10.76], [6.39, 9.36, 10.46], [2.19, 2.15, 5.99], [7.27, 1.32, 10.59], [1.09, 9.52, 10.75], [0.67, 4.69, 9.64], [3.58, 4.74, 8.11], [4.97, 7.94, 2.66], [3.74, 11.03, 8.55], [6.7, 4.87, 10.01], [4.01, 11.11, 0.73], [1.87, 4.79, 1.56], [2.26, 7.91, 8.03], [3.51, 10.4, 4.98], [10.23, 3.31, 0.65], [6.75, 3.55, 1.9], [3.79, 7.03, 11.15], [11.14, 3.77, 4.28], [8.61, 9.16, 4.32], [6.3, 2.55, 6.99], [10.34, 7.02, 6.98], [9.66, 10.1, 0.7], [0.34, 10.52, 6.26], [0.92, 0.74, 2.61], [5.83, 7.62, 6.78], [7.97, 5.35, 4.87], [10.17, 6.9, 10.67], [1.61, 6.45, 5.16], [9.41, 10.51, 8.65], [6.2, 0.26, 3.82], [1.2, 8.72, 2.59], [0.53, 0.98, 9.47], [4.41, 4.73, 4.56]], "O": [[3.31, 1.35, 3.95], [6.59, 10.09, 5.31], [2.59, 0.32, 10.38], [6.64, 9.71, 8.13], [3.76, 6.27, 6.41], [5.23, 3.2, 8.96], [6.4, 3.54, 4.53], [5.07, 9.0, 0.55], [2.05, 2.86, 8.67], [10.9, 0.39, 7.74], [0.04, 1.53, 4.9], [5.92, 6.21, 0.45], [5.25, 0.32, 6.57], [8.36, 1.34, 3.92], [10.97, 10.94, 10.54], [10.09, 8.35, 8.89], [4.74, 10.36, 2.95], [1.31, 10.02, 8.46], [5.13, 6.45, 9.08], [9.73, 10.32, 5.98], [7.85, 7.16, 2.51], [6.05, 3.17, 11.49], [3.58, 9.14, 9.97], [8.17, 3.03, 9.13], [1.19, 5.68, 7.51], [10.45, 5.98, 4.85], [9.98, 5.3, 8.73], [5.4, 1.4, 1.98], [8.22, 7.48, 6.01], [4.2, 3.35, 6.39], [5.88, 6.55, 4.56], [9.47, 3.45, 6.39], [2.36, 0.04, 6.69], [8.23, 1.84, 1.06], [8.15, 10.87, 10.68], [1.83, 4.18, 4.61], [3.99, 9.19, 6.95], [3.06, 6.98, 1.55], [1.8, 10.44, 1.15], [9.2, 4.31, 2.87], [1.32, 10.59, 4.06], [10.47, 0.43, 1.85], [8.52, 5.37, 0.19], [8.01, 10.9, 2.44], [2.82, 4.63, 10.94], [11.49, 5.28, 0.25], [8.2, 8.06, 11.54], [7.79, 0.43, 7.37], [5.38, 11.73, 10.51], [0.21, 3.11, 2.2], [2.74, 1.73, 1.2], [0.53, 8.21, 6.29], [4.17, 3.87, 2.37], [11.37, 2.78, 10.51], [3.04, 8.2, 4.11], [11.23, 8.36, 0.41], [1.4, 7.15, 10.07], [7.37, 4.9, 7.37], [10.49, 8.78, 3.0], [0.71, 6.28, 2.93]]}}, "density": {"method": "The volume that VASP's r²SCAN+rVV10 gave after the learned potential's quench.", "known_error": "It was 4% from the measured density (root mean square) in 45 oxide glasses and dense films.", "g_per_cm3": 6.11}, "thermal_conductivity": {"method": "Calculated by the harmonic theory of Allen and Feldman, in r²SCAN+rVV10 without spin, by our plane-wave PAW DFT code. That relaxed the cell's atoms again at its volume, to 0.003 eV/Å, and found its force constants by perturbation theory, at 500 eV and Γ. They were interpolated to 4×4×4 wavevectors, with the long-ranged forces of the Born charges. A mode's diffusivity sums its couplings to the others by the heat flux, and we gave that sum's delta function a Gaussian's standard deviation of 0.81 meV, which is four spacings of the lower half of the modes. The modes have Bose–Einstein statistics, and the structure is frozen at every temperature. Anharmonicity, the long free paths of sound waves, any electrons' heat and a film's interfaces are left out.", "known_error": "It usually reads low, and it failed its check on films. For about 55 bulk oxide glasses at room temperature, it gave a median 0.8 of the measured value, and 0.65 to 1.1 for eight in ten. About a quarter of those were measured as diffusivities, which we multiplied by our own heat capacities. For 19 oxide and nitride films the median was 0.8 too, but that range was 0.5 to 1.6, and it predicted the changes between one laboratory's films no better than assuming none. In–Zn and In–Ga–Zn oxides read 0.45 to 0.75, and no oxide of Hf or Zr could be checked. Other temperatures are nearly unchecked, and the cold values can be much lower still, as Si₃N₄'s was at 100 K.", "at_300_k_w_per_m_k": 0.739, "along_x_y_and_z_at_300_k_w_per_m_k": [0.728, 0.741, 0.749], "by_temperature_w_per_m_k": {"100 K": 0.444, "150 K": 0.575, "200 K": 0.656, "250 K": 0.706, "300 K": 0.739, "400 K": 0.777, "500 K": 0.797, "600 K": 0.809}}, "dielectric_response": {"method": "Perturbation theory in r²SCAN+rVV10 by our DFT code, on a shifted 2×2×2 mesh, with the ions' part from the harmonic modes at Γ. One soft mode can dominate that part in a cell.", "known_error": "These weren't themselves checked against measurements. In 356 oxide cells both constants were a median 2% above those of a method in VASP, whose static constant erred by about 25% against measured oxides. That one was 1.6 to 1.8 times too high for five of nine films with much La or Zr, and only 0.4 to 0.6 of the four highest measured constants, those of Nb₂O₅, SrTa₂O₆, LaLuO₃ and a bismuth borate.", "electronic_dielectric_constant": 4.24, "static_dielectric_constant": 27.5, "mean_born_charges_e": {"Al": 2.52, "La": 4.06, "O": -2.58}}, "run_times": ["r²SCAN+rVV10 relaxation, perturbation theory with a field and Allen–Feldman sums in our DFT code (100 atoms): 790 s on 16 vCPUs (AMD EPYC)."]}